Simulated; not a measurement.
{"formula": "CaLaZn2Si2", "space_group": "P-3m1", "property": "optical response and colour of a metal", "method": {"name": "r²SCAN", "program": "dft", "known_error": "In our tests on 21 metals, its reflectance near 633 nm missed the measured one by 4 percentage points in the median, but by 19 to 28 in copper, TiN and AuAl₂, and in an earlier test by 38 in VN."}, "notes": ["The spectrum is that of independent particles, without local fields or spin–orbit coupling. The free electrons' damping isn't calculated, but taken as 0.1 eV. The transitions between bands are smeared by 0.1 eV, and their lifetimes, which would smooth peaks and dips, are left out.", "A reflectance is a flat surface's at normal incidence, and the colour is that of its mirror reflection in daylight. They and ε are means over polarisations. The film is free-standing and has that mean ε, and the sunlight is AM1.5G. The sphere is far smaller than the wavelength, and a value for a range is a mean over photon energy. The dip is the lowest clear local minimum from 390 to 750 nm, and its place is only rough.", "r²SCAN misplaces the f levels of La, so the transitions from or to them are unreliable.", "The lowest plasmon is taken as the first energy at which ε₁ rises through zero with an ε₂ under 2, or under 5 if that zero is sharp. The strongest peak of energy loss can lie far higher. Over 8 eV ε₁ often grazes zero, so the plasmon can be many eV wide, and another zero could have counted. Its energy hasn't been tested against measurement."], "values": {"unscreened_plasma_energy_of_free_electrons_eV": 2.64, "least_unscreened_plasma_energy_over_polarisations_eV": 1.45, "polarisation_of_plasmon_and_onset": "across c", "lowest_plasmon_eV": 13.59, "interband_onset_eV": null, "reflectance_percent": {"450 nm": 40, "550 nm": 50, "633 nm": 50, "650 nm": 50}, "permittivity_at_633_nm": {"ε1": 7.4, "ε2": 21}, "dip_in_reflectance": {"wavelength_nm": 460, "reflectance_percent": 40}, "interband_ε2": {"0.5 eV": 7.3, "0.75 eV": 10, "1 eV": 12, "1.25 eV": 17, "1.5 eV": 16, "2 eV": 21, "3 eV": 13, "5 eV": 8.7}, "colour_CIELAB": {"L*": 75, "a*": -1, "b*": 9, "C*": 9}, "sunlight_absorbed_by_an_opaque_piece_percent": 54, "daylight_through_a_10_nm_film_percent": 25, "width_of_hyperbolic_range_eV": 0.0, "absorption_of_a_small_sphere_in_water_um2_per_um3": {"400 to 700 nm": 14, "700 to 1350 nm": 4.0}, "mean_interband_ε2_from_800_to_2500_nm": 13}, "structure": {"cell": {"a": 4.197, "c": 8.593}, "sites": [["Ca", "1a", 0, 0, 0], ["La", "1b", 0, 0, 0.5], ["Zn", "2d", "1/3", "2/3", 0.2506], ["Si", "2d", "1/3", "2/3", 0.7517]], "relaxed_in": "r²SCAN", "starting_structure": "a calculated one from the Open Quantum Materials Database"}, "ground_state": {"method": "r²SCAN", "program": "dft", "energy_above_hull_meV_per_atom": 0, "magnetic_order": "none"}, "notes_on_the_results": {"notes": ["The free electrons' plasma energy is 2.64 eV (3.1 across c and 1.5 along c). The plasmon is given for light polarised across c, where the crystal conducts best. That polarisation's ε₁ first rises through zero at 0.60 eV, but with an ε₂ of 8.7 that is too damped to count as a plasmon. The lowest zero that is sharp, or has little loss, is the plasmon at 13.59 eV.", "Up to 8 eV, the mean ε₂ of the transitions between bands has local peaks of 21 at 1.9 eV and 15 at 3.5 eV. For light polarised across c, the ε₂ of the transitions between bands is already over 1 at 0.3 eV, the lowest energy that is looked at, so no onset is given. A clear window, in which it stays under 1 just above the plasmon, is looked for only where the plasmon lies under 5 eV.", "At 633 nm, depending on the polarisation, it reflects 53% across c and 44% along c, a contrast of 9 points.", "The absorption of a small sphere of it in water has no strong, clear peak between 0.5 and 5 eV, but rises to 57 μm² per μm³ by 5 eV. The sphere's plasmon needs ε₁ near −3.5 and a small ε₂.", "From 3.48 eV to 5.23 eV, ε₁ is negative for one polarisation and positive for another, and that is the widest of several such stretches. But to count as hyperbolic it has to be larger in size than ε₂ in both, and no such range is 0.05 eV wide. Within that stretch it comes nearest at 4.06 eV, where ε is −3.6 + 9.0i across c and 3.4 + 8.4i along c."]}, "run_times": {"this_property": ["r²SCAN single point with independent-particle optics (6 atoms, 540 k-points, 82 bands, k·p interpolation between the k-points): 35 s on 4 vCPUs (AMD EPYC)."]}}